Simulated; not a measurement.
{"series": "on α-cristobalite SiO₂(101) with 4.9 single silanols per nm²: first MBr₃ binds at O–H and loses Br as HBr; and in this step NH₃ replaces the grafted group's Br with NH₂, releasing HBr", "what_changes": "the central atom M", "about": "These values are gathered from the members' own records, and the series may have further members that aren't given here. A pair of members is compared in the methods that have both. The methods disagree on it if two put it in opposite orders, each by more than any stated margin, and it's otherwise too close to tell if one is within that margin. Signs are counted likewise. A percentage is null where the mean size is within the margin. Agreement between methods doesn't show that they're right.", "quantities": [{"quantity": "the adsorption energy, in eV", "methods_and_checks": ["Plane-wave PAW DFT on slabs in VASP 6.6.1, with no zero-point terms. A learned potential proposed the structures, r²SCAN+rVV10 converged them, and any other method is a single point on those. This sort of step missed our check against measurements. Against 4 measured apparent activation energies, of silanes with silica's OH and of water with Al–CH₃, with zero-point terms added, r²SCAN+rVV10 was off by 0.27 eV on average (31% of their mean size), and too low in 2. On the same structures the error was 0.26 eV (30%) in HSE06-D3(BJ), 0.28 eV (33%) in rev-vdW-DF2, 0.48 eV (56%) in RPBE. Of 5 differences over 0.3 eV between those cases, r²SCAN+rVV10 had the right sign in 3, and was off by 0.45 eV (55%) on average. One reference was measured in supercritical CO₂, and one is our slope through two measured rates. No barrier of a metal precursor, or on a nitride, was checked. As a rough test of energies, one molecule's ligand exchanges in r²SCAN+rVV10 released this share of a whole cycle's measured heat, which includes the film's condensation: 72% for Al₂O₃. These checks, and any counts of repeated searches, are from calculations in our DFT code, another code. On our DFT code's structures for 81 cases, VASP's barriers and energies differed from that code's by a mean 0.016 eV in r²SCAN+rVV10 (1.4% of their mean size), by 0.009 eV or less in HSE06-D3(BJ) and RPBE (under 1%), and by 0.031 eV in rev-vdW-DF2 (3%). In the 38 quickest of 64 cases that were repeated whole, r²SCAN+rVV10's values differed by a median 0.013 eV (1%). But three of those searches ended with another path or site, and had values up to fourfold, or 1.5 eV, apart. RPBE has no dispersion term, so can put a state that dispersion binds, as it does a large adsorbed molecule, far too high. The methods' agreement is therefore also counted without it. A value “on a cluster” is a hybrid's on the slab, corrected to the named method on a cluster that is cut from it, and so isn't independent of that hybrid's."], "members": [{"member": "Al", "note": "Its own record lists a doubt. In its adsorbed state a bond of the surface's own has already changed.", "r²SCAN+rVV10": -1.22, "CCSD(T) on a cluster": -1.18, "HSE06-D3(BJ)": -1.25, "rev-vdW-DF2": -1.15, "RPBE": -1.05, "ωB97M-V on a cluster": -1.2}, {"member": "B", "r²SCAN+rVV10": -1.71, "CCSD(T) on a cluster": -1.66, "HSE06-D3(BJ)": -1.74, "rev-vdW-DF2": -1.61, "RPBE": -1.07, "ωB97M-V on a cluster": -1.68}], "agreement": {"margin": 0.03, "all methods but CCSD(T) on a cluster and RPBE and ωB97M-V on a cluster": {"on_each_member's_sign": {"agree": 2, "disagree": 0}, "on_each_pair's_order": {"agree": 1, "disagree": 0}}, "all methods": {"on_each_member's_sign": {"agree": 2, "disagree": 0}, "on_each_pair's_order": {"agree": 0, "disagree": 0, "too_close_to_tell": 1}}, "HSE06-D3(BJ) against r²SCAN+rVV10": {"on_each_member's_sign": {"agree": 2, "disagree": 0}, "on_each_pair's_order": {"agree": 1, "disagree": 0}, "mean_difference": -0.03, "mean_absolute_difference_as_percent_of_the_mean_size": 2.0, "mean_absolute_difference_in_changes_between_members_as_percent_of_their_mean_size": 0.0}, "rev-vdW-DF2 against r²SCAN+rVV10": {"on_each_member's_sign": {"agree": 2, "disagree": 0}, "on_each_pair's_order": {"agree": 1, "disagree": 0}, "mean_difference": 0.085, "mean_absolute_difference_as_percent_of_the_mean_size": 5.8, "mean_absolute_difference_in_changes_between_members_as_percent_of_their_mean_size": 6.1}, "CCSD(T) on a cluster against r²SCAN+rVV10": {"on_each_member's_sign": {"agree": 2, "disagree": 0}, "on_each_pair's_order": {"agree": 1, "disagree": 0}, "mean_difference": 0.045, "mean_absolute_difference_as_percent_of_the_mean_size": 3.1, "mean_absolute_difference_in_changes_between_members_as_percent_of_their_mean_size": 2.0}, "RPBE against r²SCAN+rVV10": {"on_each_member's_sign": {"agree": 2, "disagree": 0}, "on_each_pair's_order": {"agree": 0, "disagree": 0, "too_close_to_tell": 1}, "mean_difference": 0.405, "mean_absolute_difference_as_percent_of_the_mean_size": 27.6, "mean_absolute_difference_in_changes_between_members_as_percent_of_their_mean_size": 95.9}, "ωB97M-V on a cluster against r²SCAN+rVV10": {"on_each_member's_sign": {"agree": 2, "disagree": 0}, "on_each_pair's_order": {"agree": 1, "disagree": 0}, "mean_difference": 0.025, "mean_absolute_difference_as_percent_of_the_mean_size": 1.7, "mean_absolute_difference_in_changes_between_members_as_percent_of_their_mean_size": 2.0}}}, {"quantity": "the reaction energy, in eV", "methods_and_checks": ["Plane-wave PAW DFT on slabs in VASP 6.6.1, with no zero-point terms. A learned potential proposed the structures, r²SCAN+rVV10 converged them, and any other method is a single point on those. This sort of step missed our check against measurements. Against 4 measured apparent activation energies, of silanes with silica's OH and of water with Al–CH₃, with zero-point terms added, r²SCAN+rVV10 was off by 0.27 eV on average (31% of their mean size), and too low in 2. On the same structures the error was 0.26 eV (30%) in HSE06-D3(BJ), 0.28 eV (33%) in rev-vdW-DF2, 0.48 eV (56%) in RPBE. Of 5 differences over 0.3 eV between those cases, r²SCAN+rVV10 had the right sign in 3, and was off by 0.45 eV (55%) on average. One reference was measured in supercritical CO₂, and one is our slope through two measured rates. No barrier of a metal precursor, or on a nitride, was checked. As a rough test of energies, one molecule's ligand exchanges in r²SCAN+rVV10 released this share of a whole cycle's measured heat, which includes the film's condensation: 72% for Al₂O₃. These checks, and any counts of repeated searches, are from calculations in our DFT code, another code. On our DFT code's structures for 81 cases, VASP's barriers and energies differed from that code's by a mean 0.016 eV in r²SCAN+rVV10 (1.4% of their mean size), by 0.009 eV or less in HSE06-D3(BJ) and RPBE (under 1%), and by 0.031 eV in rev-vdW-DF2 (3%). In the 38 quickest of 64 cases that were repeated whole, r²SCAN+rVV10's values differed by a median 0.013 eV (1%). But three of those searches ended with another path or site, and had values up to fourfold, or 1.5 eV, apart. RPBE has no dispersion term, so can put a state that dispersion binds, as it does a large adsorbed molecule, far too high. The methods' agreement is therefore also counted without it. A value “on a cluster” is a hybrid's on the slab, corrected to the named method on a cluster that is cut from it, and so isn't independent of that hybrid's."], "members": [{"member": "Al", "note": "Its own record lists a doubt.", "r²SCAN+rVV10": 0.69, "HSE06-D3(BJ)": 0.75, "rev-vdW-DF2": 0.64, "RPBE": 0.62}, {"member": "B", "r²SCAN+rVV10": -0.56, "CCSD(T) on a cluster": -0.54, "HSE06-D3(BJ)": -0.55, "rev-vdW-DF2": -0.54, "RPBE": -0.53, "ωB97M-V on a cluster": -0.56}], "agreement": {"margin": 0.03, "all methods but RPBE and CCSD(T) on a cluster and ωB97M-V on a cluster": {"on_each_member's_sign": {"agree": 2, "disagree": 0}, "on_each_pair's_order": {"agree": 1, "disagree": 0}}, "all methods": {"on_each_member's_sign": {"agree": 2, "disagree": 0}, "on_each_pair's_order": {"agree": 1, "disagree": 0}}, "HSE06-D3(BJ) against r²SCAN+rVV10": {"on_each_member's_sign": {"agree": 2, "disagree": 0}, "on_each_pair's_order": {"agree": 1, "disagree": 0}, "mean_difference": 0.035, "mean_absolute_difference_as_percent_of_the_mean_size": 5.6, "mean_absolute_difference_in_changes_between_members_as_percent_of_their_mean_size": 4.0}, "rev-vdW-DF2 against r²SCAN+rVV10": {"on_each_member's_sign": {"agree": 2, "disagree": 0}, "on_each_pair's_order": {"agree": 1, "disagree": 0}, "mean_difference": -0.015, "mean_absolute_difference_as_percent_of_the_mean_size": 5.6, "mean_absolute_difference_in_changes_between_members_as_percent_of_their_mean_size": 5.6}, "RPBE against r²SCAN+rVV10": {"on_each_member's_sign": {"agree": 2, "disagree": 0}, "on_each_pair's_order": {"agree": 1, "disagree": 0}, "mean_difference": -0.02, "mean_absolute_difference_as_percent_of_the_mean_size": 8.0, "mean_absolute_difference_in_changes_between_members_as_percent_of_their_mean_size": 8.0}}}]}